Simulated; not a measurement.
{"formula": "K3As2Te4", "space_group": "C2/c", "property": "orbital make-up of the electronic states", "method": {"name": "r²SCAN+rVV10, with Löwdin's projections of the states", "program": "our DFT code", "known_error": "In our tests on 61 crystals, our DFT code and VASP agreed within 0.05 eV on a centre and 1 point on a share nine times in ten, but another choice of orbitals often changes a share by 10 to 60% of itself, and typically moves a centre by 0.1 eV, or by 0.3 for an early metal's d and 0.7 for a metal's p."}, "notes": ["Our DFT code projects the states on free atoms' orbitals, made orthogonal by Löwdin's method, and our own script averages over energy, so counts and shares are approximate.", "A shell's centre is the mean energy of the middle 80% of its filled states, over all its element's atoms, and its marks are the means around their 10% and 90% points. Its count includes its share of the bonds, so a formally empty shell has one too.", "Energies are from the Fermi level, and states are counted down to −17 eV. A shell may have gaps between its marks, so its centre is a mean and needn't be a level. Weight in a distant band can pull a mark far out, and the centre too.", "Densities of states are of both spins, and are converged to about 5%, except beside narrow peaks and in dips. Those at the Fermi level are averaged over about 0.1 eV, so beside a steep edge they take in its tail.", "The empty d shell of K isn't projected on, though those of Ca, Sr and Ba are. So the other atoms' figures take in part of that weight, and can read up to about a fifth higher than they would beside one of those three.", "The rest of the states lies in shells that aren't named, such as most elements' outer s, or in no orbital, as between the atoms. Most metals' empty p shells aren't projected on, so their neighbours' counts and shares take in part of that weight.", "These states are calculated without spin–orbit coupling, which would split Te 5p."], "structure": {"cell": {"a": 16.009, "b": 9.319, "c": 9.437, "beta": 93.68}, "sites": [["K", "4e", 0, 0.0159, 0.25], ["K", "8f", 0.133, 0.3917, 0.8651], ["As", "8f", 0.2005, 0.1545, 0.5395], ["Te", "8f", 0.059, 0.2816, 0.5059], ["Te", "8f", 0.214, 0.0403, 0.8435]], "relaxed_in": "r²SCAN+rVV10", "starting_structure": "a calculated one from the Alexandria database"}, "values": {"filled_shells": {"K 3p": {"electrons_per_atom": 6.0, "centre_eV": -14.09, "lower_mark_eV": -14.2, "upper_mark_eV": -14.0}, "As 4s": {"electrons_per_atom": 1.8, "centre_eV": -11.25, "lower_mark_eV": -13.5, "upper_mark_eV": -5.1}, "As 4p": {"electrons_per_atom": 3.2, "centre_eV": -4.07, "lower_mark_eV": -9.6, "upper_mark_eV": -1.4}, "Te 5s": {"electrons_per_atom": 1.8, "centre_eV": -10.4, "lower_mark_eV": -12.5, "upper_mark_eV": -7.3}, "Te 5p": {"electrons_per_atom": 4.6, "centre_eV": -1.77, "lower_mark_eV": -4.5, "upper_mark_eV": -0.8}}, "states_at_the_fermi_level_per_eV_per_atom": 0.36, "mean_states_per_eV_per_atom_in_ranges_from_the_fermi_level": {"−1.5 to 0 eV": 0.79, "−0.3 to 0 eV": 0.28, "0 to 0.3 eV": 0.23, "0 to 1.5 eV": 0.12}, "shares_at_the_fermi_level_percent": {"Te 5p": 49, "As 4p": 37, "As 4s": 5, "Te 5s": 3, "the rest": 6}, "states_at_the_fermi_level_per_eV_per_atom_of_its_element": {"As 4s": 0.079, "As 4p": 0.59, "Te 5s": 0.025, "Te 5p": 0.4}}, "ground_state": {"method": "r²SCAN+rVV10", "program": "our DFT code", "energy_above_hull_meV_per_atom": 73, "magnetic_order": "none"}, "notes_on_the_results": {"notes": ["Within 1.5 eV of the Fermi level the density of states, per eV and atom and averaged over about 0.1 eV, is highest (1.50) at −1.05 eV. It stays above half of that from −1.83 to −0.73 eV, which reaches beyond those 1.5 eV. Within 1.5 eV of the Fermi level it is lowest (0.003) at +1.00 eV."]}, "run_times": {"this_property": ["Our DFT code, r²SCAN+rVV10 single point with density of states (18 atoms, 100 k-points, 448-point k-mesh for the density of states): 2.1 min on 16 vCPUs (Intel Xeon)."]}}